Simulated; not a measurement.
{"property": "XPS core-level shifts at a defect", "host": "monoclinic HfO₂", "formula": "HfO2", "space_group": "P2_1/c", "defect": "Al on a site of Hf next to a vacancy of O", "symbol": "Al_Hf–v_O(+1)", "charge": 1, "series": ["Core-level shifts of Al in monoclinic HfO₂", "Core-level shifts of the host's atoms around a guest on a site of Hf next to a vacancy of O in monoclinic HfO₂"], "method": "Every value is calculated by DFT, and not measured, in the plane-wave PAW program VASP 6.6.1. The cell has 144 sites, on a lattice from r²SCAN in our DFT code, with one mean-value k-point, a cutoff of 410 eV and the PAW files Al_GW, Hf_sv_GW and O. The start is the lowest state of this charge in an earlier search of many sites, shapes and spins, in r²SCAN and HSE06. Its relaxation is in the meta-GGA r²SCAN, as a closed shell. That state's bonds, charges and core levels are used to choose at most three atoms, within 5.5 Å of the defect. On that structure, r²SCAN, the screened hybrid HSE06 and the GGA PBEsol give each one's binding energy as the difference of two total energies (ΔSCF), without and with a whole core hole. Its electron leaves the cell, the valence electrons relax, and the atoms and the other core electrons are held. The hole has no spin, and there is no spin–orbit coupling. Such an energy holds a constant of the PAW file, so only its shift is given, from a reference in the same supercell. Our own code aligns each cell with the perfect one by its far atoms' core levels, and takes out the potential of a charged defect's images, as Kumagai and Oba's point charges (Phys. Rev. B 89, 195205) in the crystal's calculated static permittivity. Bader charges are from critic2, with the smooth valence density summed in the whole density's basins, so they can differ from all-electron ones. The warm-ups start from neutral atoms' density, which in a charged cell draws a harmless warning from VASP's mixer (BRMIX).", "definitions": "A positive shift is to a higher binding energy. It's that between two peaks of one sample, with one Fermi level, in the limit of few defects. A defect that moves the Fermi level also moves all the peaks together, which isn't counted. A charged defect's own potential is counted, with no screening by free carriers or by a nearby defect of the other sign. The initial-state part is from the Kohn–Sham core level in the ground state, and the screening part is the rest, which is negative where the electrons screen the hole better than at the reference. The final state is the one that an SCF with a closed shell reached, and there are no satellites, widths or intensities. Few atoms lie beside a dilute defect, so a shift doesn't show that its peak could be seen. A small v is a vacancy.", "lab_check": "This method missed its lab check, whose mark was a mean miss of 25%. On 36 shifts of a host's atom with one or two known bonds changed, r²SCAN's mean miss was 0.63 eV, or 56% of the measured shifts' mean size (59% in HSE06 and 52% in PBEsol). Of the 34 that were measured at 0.3 eV or more, it gave 33 the right sign and 1 almost no shift, but it gave the smaller shift of Si–H in silicon the wrong sign. All are lines of O, C, Si, Ge or As, so no metal's line was checked, and none was measured at a lone defect in a bulk crystal. They are of the same bond at a surface, at an interface or in a film, where its strain, screening and charge differ. Our shift was too large in 13 of the 14 where our defect was charged (mostly O–H), and too small in 15 of the 22 where it was neutral. On 6 shifts between two forms of a guest, mostly in heavily doped or implanted samples, r²SCAN's mean miss was 2.55 eV (89%), with every sign right. Most of that miss is from two shifts in SiO₂ between forms of opposite charge, which it made about 2.5 times too large.", "known_error": "In our tests in r²SCAN, a cell about twice as large moved 35 shifts at 16 charged defects by a mean 0.02 eV (1.5% of their mean size) and at most 0.08, and 12 shifts at 6 neutral ones by a mean 0.04 eV (6%) and at most 0.15, at a deep defect in silicon. A cutoff of 600 eV with harder PAW files for the light elements moved 20 shifts by a mean 0.01 eV (0.7%). Like atoms' core levels in the perfect cells differ by up to 0.04 eV, and mostly by under 0.01, so a shift of under 0.1 eV means little. Searching 61 defects again, with three times the random moves, found a lower state at 7 of their 183 stable charges (4%).", "notes": ["In our tests on a few gas molecules, the frozen core of this PAW file for Al put two Al 2p shifts a mean 0.15 eV (12%) off all-electron ΔSCF's in PySCF.", "In our tests on a few gas molecules, this PAW file for Hf, with its frozen core, made Hf 4f shifts from the HfO₂ molecule's line about 0.3 eV (19%) larger than all-electron ΔSCF's in PySCF."], "lines": [{"line": "Al 2p", "atom": "Al1", "which": "the defect's own Al", "neighbours_in_r²SCAN": "5 O at 1.83 to 2.06 Å", "Bader_charge_in_r²SCAN_e": 2.5, "against": "the line of Al_Hf(-1) in the same crystal", "shift_eV": {"r²SCAN": 0.43, "HSE06": 0.46, "PBEsol": 0.43}, "agreement_between_methods": "The three methods agree on the sign. They span 0.03 eV, or 7% of their mean size.", "parts_in_r²SCAN_eV": {"initial_state": 0.42, "screening": 0.01}, "alignment_and_images_included_in_r²SCAN_eV": 0.34, "reference_sites_in_r²SCAN": [{"neighbours": "6 O at 1.85 to 2.12 Å", "Bader_charge_e": 2.52}]}, {"line": "O 1s", "atom": "O4", "which": "the O whose bonds the defect changes most, or one of several such, which is on or near a site of its own, 1.9 Å from the nearest part of the defect", "neighbours_in_r²SCAN": "1 Al at 1.91 Å and 2 Hf at 2.04 to 2.07 Å", "Bader_charge_in_r²SCAN_e": -1.4, "against": "the line of O on the same kind of site in the perfect crystal", "shift_eV": {"r²SCAN": 0.34, "HSE06": 0.34, "PBEsol": 0.31}, "shift_from_the_mean_line_of_all_its_sites_eV": {"r²SCAN": 0.1, "HSE06": 0.08, "PBEsol": 0.08}, "agreement_between_methods": "The three methods agree on the sign. They span 0.03 eV, or 9% of their mean size.", "parts_in_r²SCAN_eV": {"initial_state": 0.24, "screening": 0.1}, "alignment_and_images_included_in_r²SCAN_eV": 0.07, "reference_sites_in_r²SCAN": [{"share": 0.5, "neighbours": "4 Hf at 2.14 to 2.25 Å", "Bader_charge_e": -1.35, "shift_from_the_mean_eV": 0.24}, {"is_this_atom's": true, "share": 0.5, "neighbours": "3 Hf at 2.04 to 2.14 Å", "Bader_charge_e": -1.29, "shift_from_the_mean_eV": -0.24}]}, {"line": "Hf 4f", "atom": "Hf7", "which": "the Hf whose bonds the defect changes most, or one of several such, which is on or near a site of its own, 2.3 Å from the nearest part of the defect", "neighbours_in_r²SCAN": "6 O at 2.02 to 2.20 Å", "Bader_charge_in_r²SCAN_e": 2.59, "against": "the line of Hf in the perfect crystal", "shift_eV": {"r²SCAN": 0.44, "HSE06": 0.48, "PBEsol": 0.43}, "agreement_between_methods": "The three methods agree on the sign. They span 0.05 eV, or 11% of their mean size.", "parts_in_r²SCAN_eV": {"initial_state": 0.44, "screening": 0.0}, "alignment_and_images_included_in_r²SCAN_eV": 0.07, "reference_sites_in_r²SCAN": [{"neighbours": "7 O at 2.04 to 2.25 Å", "Bader_charge_e": 2.65}]}], "structure_in_r²SCAN": {"shape": "One Al lies 0.49 Å from a 7-fold site of Hf, with 5 O at 1.83 to 2.06 Å. A 3-fold site of O is empty, 2.49 Å from the Al. The empty site of O is of kind 2 of 2, which has 3 Hf at 2.04 to 2.14 Å in the perfect crystal.", "largest_force_eV_per_Å": 0.03, "triplet_above_the_closed_shell_at_this_structure_and_k_point_eV": 4.35, "nearest_and_most_shifted_atoms": {"columns": "atom, x, y and z (Å from the defect's middle), Bader charge (e), and initial-state shift (eV; Al 2p, Hf 4f and O 1s) from its own site in the perfect crystal, or for one of the defect's own atoms from its reference", "rows": ["Al1 -0.631 -0.942 0.509 +2.50 +0.42", "O2 -1.607 -2.153 1.469 -1.44 +0.22", "O3 1.084 -1.627 0.440 -1.41 +0.03", "O4 0.231 0.148 1.825 -1.40 +0.24", "O5 -1.222 -1.932 -1.056 -1.43 -0.01", "O6 -2.079 0.394 1.100 -1.43 -0.18", "Hf7 2.563 2.116 -0.204 +2.59 +0.44", "Hf8 -0.157 1.679 -2.571 +2.60 +0.14", "O9 -1.459 0.586 -1.469 -1.35 +0.08", "O10 1.586 2.602 -1.987 -1.32 +0.51", "O11 1.162 3.395 0.514 -1.30 +0.36", "O12 1.066 0.125 -3.085 -1.31 +0.23", "O13 3.006 0.586 1.146 -1.35 +0.36", "O14 -1.132 3.156 -1.243 -1.35 +0.15", "O15 3.419 0.507 -1.429 -1.36 +0.29", "Hf16 1.893 -0.981 2.334 +2.65 +0.23", "O17 3.969 3.177 -1.202 -1.32 +0.56", "O18 3.543 3.101 1.399 -1.34 +0.43", "O19 -0.786 3.096 -3.880 -1.33 +0.43", "Hf20 2.768 4.177 -2.843 +2.66 +0.43"]}, "references": {"Al_Hf(-1)": "One Al lies on a 7-fold site of Hf, with 6 O at 1.85 to 2.12 Å."}, "primitive_cell_Å": ["5.1136 0.0000 -0.0068", "0.0000 5.1816 0.0000", "-0.8647 0.0000 5.2237"], "supercell_matrix": [[-1, 2, -1], [1, 2, 1], [2, -1, -1]], "nearest_image_Å": 12.4}, "run_times": ["r²SCAN relaxation in VASP, with core levels and a triplet's single point, 2 runs (143 to 144 atoms): 535 to 764 s each on 16 vCPUs (AMD EPYC).", "r²SCAN relaxation of the perfect cell in VASP, with core levels and Bader charges (144 atoms): 341 s on 16 vCPUs (AMD EPYC).", "r²SCAN single point in VASP, and its Bader charges in critic2, 3 runs (143 to 144 atoms): 180 to 285 s each on 16 vCPUs (AMD EPYC, Intel Xeon).", "r²SCAN single points without a core hole and with each, in VASP, from a semilocal warm-up, 4 runs (143 to 144 atoms): 285 to 1,031 s each on 16 vCPUs (AMD EPYC, Intel Xeon).", "HSE06 single point without a core hole, in VASP, from a semilocal warm-up, 3 runs (143 to 144 atoms): 1,096 to 2,035 s each on 16 vCPUs (AMD EPYC, Intel Xeon).", "HSE06 single point with a core hole, in VASP, from a semilocal warm-up, 7 runs (143 to 144 atoms): 1,254 to 1,981 s each on 16 vCPUs (AMD EPYC, Intel Xeon).", "PBEsol single points without a core hole and with each, in VASP, from a semilocal warm-up, 4 runs (143 to 144 atoms): 370 to 737 s each on 16 vCPUs (AMD EPYC).", "PBEsol single point without a core hole, in VASP, from a semilocal warm-up (144 atoms): 222 s on 16 vCPUs (AMD EPYC)."]}